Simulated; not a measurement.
{"formula": "LiAgPu2Se4", "space_group": "P2/m", "property": "refractive index and optical absorption", "method": {"name": "r²SCAN by independent particles, moved to HSE06's gap, without excitons, local fields, phonons or spin–orbit coupling", "program": "dft", "known_error": "We have no test on magnets, and in our tests on 54 other crystals with direct gaps over 1.2 eV, it missed the refractive index measured below the gap by 3% on average."}, "notes": ["Spin–orbit coupling, which is left out, splits a partly filled f shell, and may change the gap and this spectrum markedly.", "The onsets share the error of HSE06's gap. We have no test on such magnets, and in our tests on four magnetic dioxides of actinides HSE06 missed the measured gap by 0.3 eV on average.", "Coordinates of k are in the reciprocal axes of the conventional cell.", "The remaining notes are on the crystal's structure and ground state.", "A partly filled 5f shell has several states in r²SCAN, and a calculation can end in one that is up to 0.1 eV per atom above the lowest, with another gap and another ranking of the magnetic orders.", "r²SCAN puts the filled 5f levels of plutonium too high and the empty ones too low, so the real gap may be much wider than r²SCAN's.", "The ground state's two gaps alone don't show whether spin–orbit coupling has inverted the bands.", "r²SCAN can choose the wrong magnetic order, or give one to a crystal that really has none."], "caution": "Some of these results are doubtful; see the notes after them.", "values": {"refractive_index_at_long_wavelengths": 2.67, "electronic_permittivity": 7.12, "refractive_index_at_589_nm": 3.15, "refractive_index_at_589_nm_by_polarisation": {"nearly perpendicular to the bc plane": 2.73, "along b": 3.31, "at 3° from c": 3.36}, "birefringence_at_long_wavelengths": 0.297, "birefringence_at_589_nm": 0.638, "abbe_number": null, "onset_of_direct_absorption_at_1_per_μm_eV": 2.12, "onset_above_band_gap_eV": 0.49, "onset_of_direct_absorption_at_10_per_μm_eV": 2.37, "direct_absorption_at_589_nm_per_μm": 0.68, "efficiency_of_an_ideal_solar_cell_0.5_μm_thick_by_direct_absorption_percent": 15.0}, "structure": {"cell": {"a": 6.832, "b": 4.239, "c": 7.31, "beta": 111.07}, "sites": [["Li", "1a", 0, 0, 0], ["Ag", "1f", 0, 0.5, 0.5], ["Pu", "1e", 0.5, 0.5, 0], ["Pu", "1g", 0.5, 0, 0.5], ["Se", "2m", 0.2462, 0, 0.7524], ["Se", "2n", 0.2484, 0.5, 0.2459]], "relaxed_in": "r²SCAN", "starting_structure": "a calculated one from the Alexandria database"}, "ground_state": {"method": "r²SCAN", "program": "dft", "energy_above_hull_meV_per_atom": 14, "magnetic_order": "ferromagnetic", "kind_of_order_is_decided_in_this_method": false}, "notes_on_the_results": {"notes": ["Every transition is moved up by 1.42 eV, which makes the least direct gap 1.95 eV, as in HSE06. The band gap in HSE06 is 1.64 eV, and without phonons nothing is absorbed between the two.", "The transition across r²SCAN's least direct gap, at the zone-boundary point k = (0, 0.5, 0.5), is forbidden or nearly so: its Kane energy 2|p|²/m is under 0.01 eV. The first transition at that point whose mean Kane energy is 1 eV or more lies 1.18 eV higher.", "Some polarisation reaches 1 per μm at 2.11 eV, and at 2.21 eV all of them do, a spread of 0.10 eV. The first polarisation lies along b and the last along a, 90° apart.", "Up to 9 eV, the mean ε₂, smoothed by 0.1 eV, has peaks of 5.3 at 2.7 eV, 4.2 at 3.1 eV, 8.0 at 5.8 eV and 8.6 at 7.9 eV.", "Light of 589 nm lies above the direct gap, so the index there is the real part of a complex one, which we haven't tested and which can change fast with the wavelength. The mean index rises by 0.4977 from 656 to 486 nm, for an Abbe number of 4.3, which doesn't count, since the crystal absorbs at or near those wavelengths.", "Sunlight (AM1.5G) offers 24.4 mA/cm² above the band gap of 1.64 eV, of which a film 500 nm thick on a mirror, with no reflection at its front, absorbs 12.3 by direct transitions. With only the radiative loss of a perfect absorber with that gap, a film's efficiency would be 15.0%. With so indirect a gap a real film also absorbs with a phonon's help, as silicon does, and could be far more efficient. That is as uncertain as the absorption near the edge.", "The shift exceeds the gap that it corrects, so the strength of the absorption near the edge is uncertain. Where that absorption is strong, the index is uncertain too, even at long wavelengths. In a magnet one shift for all transitions is crude, and those within an ion's own shell, which colour many such crystals, are missing. With Pu, spin–orbit coupling could lower the edge by anything from almost nothing to about 1.2 eV, and no value from this spectrum is corrected for that. If p, d or f levels of Pu form a band edge, spin–orbit coupling mixes them, which can brighten a weak or forbidden transition, though not one that parity forbids, and can shrink the spread between polarisations. r²SCAN misplaces the f levels of Pu, so the transitions from or to them are unreliable.", "The remaining notes are on the crystal's structure and ground state.", "The ground state's moments on plutonium are the spins alone, without the orbital moments that spin–orbit coupling brings. The real moments on plutonium, and their order, may be quite different, or they may vanish.", "The magnetic order is undecided, since the states that were compared may fill their orbitals differently."]}, "run_times": {"this_property": ["HSE06 single point with band energies, 2 runs (8 atoms, 45 k-points, bands at 7 k-points, spin-polarised): 6.8 to 7.1 min each on 16 vCPUs (Intel Xeon).", "PBEsol+U single point, 2 runs (8 atoms, 18 k-points, spin-polarised): 15 to 50 s each on 4 vCPUs (Intel Xeon).", "PBEsol+U search for the lowest filling of the orbitals (8 atoms, 18 k-points, spin-polarised, light settings): 59 s on 4 vCPUs (Intel Xeon).", "r²SCAN single point with independent-particle optics, 2 runs (8 atoms, 200 k-points, spin-polarised): 5.6 min (1 k-point for the optics, 37 empty bands) and 9.8 min (61 empty bands, k·p interpolation between the k-points) on 16 vCPUs (Intel Xeon).", "Together these used 7.9 vCPU-hours."]}}